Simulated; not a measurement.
{"material": "amorphous Si₄₆Al₂₉Sr₂₅ oxide", "family": "silicate glasses and oxynitrides", "design": {"base": "Si", "second": "Al", "second_percent": 29, "third": "Sr", "third_percent": 25, "fourth": null, "fourth_percent": 0, "nitrogen": 0}, "nominal_atomic_percent": {"Al": 11.13, "O": 61.61, "Si": 17.66, "Sr": 9.6}, "method": "One cell of this glass, which learned potentials quenched from the melt and DFT then relaxed. One cell's values scatter about the glass's. Springs kept the hot anions from pairing. So fast a quench leaves more disorder than a real glass has, and the composition may really crystallise or unmix. VASP then calculated the cells in r²SCAN+rVV10 at one k-point, without spin. A cell counts as relaxed if no force is over 0.15 eV/Å. A learned potential proposes how the ions follow a strain or a field, and directions in which it slides are pinned. That can leave one cell's modulus a fifth too high. The moduli are Voigt's averages, an upper bound. Neighbours are counted within 1.32 times the cation's usual distance to its three nearest anions, and their means are over the cations. The mean bond length averages each kind of bond's median. The formation energy is from the elements' crystals and molecules, whose runs had their own cutoff and k-meshes, with no correction. The electrons' responses are plain r²SCAN's. The spectrum is of independent electrons on a finer mesh, with the empty bands raised by HSE06's shift. Tauc's line is fitted where α is 30,000 to 200,000 per cm, and no gap is given where it ends well below the cells' lowest transitions. The index is at 633 nm, from ε∞ in a finite field, with that spectrum's dispersion.", "check_against_measurements": {"summary": "Against measurements on dense films and bulk glasses of oxides and oxynitrides, this method's mean error, and its root-mean-square error in a change, were: density 1% low and 5% (45 cases); Young's modulus 18% low and 21% (29 cases); index 1% high and 3% (34 cases); dielectric constant κ 3% low and 37% (76 cases); Tauc gap 13% low and 23% (31 cases, and 1 with no value). Over amorphous materials of all sorts, they were 1% high and 2% for 50 bond lengths, and 1% high and 13% for 53 coordination numbers. No formation energy or thermal conductivity was compared.", "properties": {"density": {"bar": "met", "least_change_taken_as_resolved": "12%"}, "Young's modulus": {"bar": "missed, with an error in a change of 21% (23% among films), against a bar of 11% and 64% for predicting no change", "least_change_taken_as_resolved": "26%"}, "refractive index": {"bar": "missed, with an error in a change of 4.1% among films, against a bar of 3.5% and 19% for predicting no change", "least_change_taken_as_resolved": "7%"}, "dielectric constant κ": {"bar": "missed, with an error in a change of 37% (45% among films), against a bar of 15% and 90% for predicting no change", "least_change_taken_as_resolved": "57%"}, "Tauc gap": {"bar": "missed, with an error in a change of 23%, against a bar of 9% and 39% for predicting no change", "least_change_taken_as_resolved": "26%"}, "mean bond length": {"bar": "missed, with an error in a change of 2.7% among films, against a bar of 2% and 22% for predicting no change", "least_change_taken_as_resolved": "4%"}, "mean coordination number": {"bar": "missed, with an error in a change of 13% (15% among films), against a bar of 10% and 69% for predicting no change", "least_change_taken_as_resolved": "17%"}}}, "atoms_in_the_cell": {"Al": 10, "O": 61, "Si": 18, "Sr": 10}, "density_g_per_cm3": 3.225, "youngs_modulus_gpa": 84.393, "mean_coordination": 4.842, "mean_bond_length_angstrom": 2.042, "formation_energy_ev_per_atom": -3.168, "bulk_modulus_gpa": 58.018, "shear_modulus_gpa": 33.554, "failures": [], "structure_from_the_learned_potential": {"cubic_cell_side_angstrom": 11.078, "positions_angstrom": {"Al": [[0.68, 7.437, 5.069], [3.087, 7.663, 6.525], [1.711, 7.735, 10.423], [6.211, 8.402, 6.45], [7.572, 3.546, 6.997], [9.719, 10.11, 0.892], [9.54, 2.07, 9.917], [5.007, 4.012, 5.542], [4.457, 10.662, 6.113], [1.63, 9.814, 6.937]], "O": [[8.047, 9.749, 0.526], [7.152, 0.42, 4.156], [0.648, 4.259, 9.028], [9.934, 2.443, 8.231], [7.763, 8.021, 7.11], [3.267, 8.404, 9.867], [10.379, 2.912, 2.916], [3.604, 0.954, 6.759], [10.84, 10.301, 10.724], [9.55, 9.918, 8.457], [2.832, 2.038, 10.744], [3.382, 9.454, 6.905], [9.096, 3.29, 0.022], [1.45, 9.603, 3.17], [7.054, 8.857, 4.678], [4.566, 0.827, 1.231], [1.684, 8.242, 1.036], [5.464, 8.078, 8.251], [1.119, 10.401, 8.469], [0.527, 7.09, 3.268], [10.465, 6.427, 5.653], [10.612, 9.044, 4.813], [7.345, 7.493, 1.946], [0.052, 3.98, 6.404], [4.287, 7.345, 2.875], [4.406, 5.12, 4.293], [0.334, 8.136, 9.477], [7.936, 2.204, 5.917], [9.173, 4.586, 4.574], [1.318, 8.145, 6.564], [4.705, 10.348, 4.368], [8.825, 4.802, 7.166], [1.109, 1.532, 1.731], [1.12, 3.841, 0.551], [1.615, 2.356, 7.575], [7.935, 1.224, 10.054], [6.052, 10.191, 6.652], [4.789, 7.499, 5.631], [4.845, 6.09, 9.883], [2.542, 6.835, 4.95], [1.853, 5.989, 10.462], [8.823, 4.899, 2.051], [3.718, 3.573, 6.672], [3.313, 6.642, 7.915], [6.315, 4.642, 6.46], [6.906, 3.089, 8.535], [10.312, 5.591, 10.989], [5.628, 0.636, 9.075], [7.642, 5.549, 10.825], [5.559, 2.543, 4.712], [10.268, 8.866, 1.98], [5.692, 8.673, 0.18], [4.029, 3.581, 1.493], [7.768, 2.746, 3.273], [6.304, 9.918, 2.382], [0.169, 1.758, 10.325], [9.59, 0.692, 1.56], [5.59, 2.633, 10.726], [2.251, 2.421, 4.833], [10.758, 0.459, 3.786], [1.299, 10.828, 5.603]], "Si": [[0.7, 8.367, 2.29], [2.746, 2.278, 6.322], [4.266, 2.269, 0.627], [9.038, 3.776, 3.198], [0.633, 4.963, 10.514], [6.269, 10.093, 4.016], [10.919, 9.664, 9.245], [8.906, 4.847, 0.362], [10.723, 1.383, 2.475], [0.225, 3.182, 7.823], [4.266, 7.358, 9.066], [7.044, 1.999, 4.603], [9.92, 4.981, 6.008], [1.277, 2.236, 0.248], [6.501, 1.89, 9.508], [6.876, 8.819, 1.233], [0.508, 10.274, 4.351], [4.093, 6.718, 4.314]], "Sr": [[5.564, 5.923, 1.106], [7.125, 9.735, 9.17], [2.306, 3.977, 3.162], [7.109, 1.071, 1.403], [3.395, 10.976, 9.235], [3.386, 4.382, 8.924], [3.793, 9.587, 1.942], [8.925, 7.311, 3.657], [8.763, 10.113, 6.247], [7.169, 6.118, 8.505]]}}, "structure_relaxed_by_dft": {"cubic_cell_side_angstrom": 11.06, "positions_angstrom": {"Al": [[0.676, 7.427, 5.068], [3.084, 7.657, 6.512], [1.693, 7.72, 10.397], [6.204, 8.386, 6.442], [7.559, 3.542, 6.984], [9.695, 10.09, 0.896], [9.537, 2.045, 9.903], [5.002, 4.011, 5.515], [4.455, 10.655, 6.105], [1.633, 9.805, 6.931]], "O": [[8.026, 9.74, 0.525], [7.136, 0.41, 4.137], [0.638, 4.247, 9.019], [9.92, 2.419, 8.214], [7.763, 8.002, 7.091], [3.247, 8.398, 9.846], [10.391, 2.914, 2.91], [3.608, 0.965, 6.745], [10.826, 10.271, 10.719], [9.524, 9.934, 8.448], [2.842, 2.037, 10.72], [3.384, 9.445, 6.896], [9.109, 3.27, 0.027], [1.448, 9.58, 3.166], [7.036, 8.83, 4.666], [4.553, 0.823, 1.24], [1.66, 8.228, 1.026], [5.458, 8.074, 8.232], [1.116, 10.39, 8.459], [0.526, 7.064, 3.271], [10.443, 6.426, 5.664], [10.602, 9.028, 4.811], [7.324, 7.468, 1.925], [0.065, 3.977, 6.4], [4.276, 7.353, 2.861], [4.403, 5.118, 4.27], [0.315, 8.115, 9.444], [7.922, 2.19, 5.916], [9.171, 4.572, 4.578], [1.32, 8.14, 6.557], [4.685, 10.329, 4.36], [8.816, 4.787, 7.175], [1.124, 1.506, 1.723], [1.114, 3.824, 0.554], [1.629, 2.354, 7.568], [7.927, 1.221, 10.033], [6.049, 10.18, 6.635], [4.783, 7.492, 5.62], [4.836, 6.081, 9.867], [2.536, 6.832, 4.94], [1.85, 5.979, 10.446], [8.808, 4.887, 2.057], [3.723, 3.58, 6.652], [3.308, 6.636, 7.901], [6.324, 4.644, 6.412], [6.877, 3.102, 8.519], [10.293, 5.591, 10.991], [5.611, 0.65, 9.061], [7.611, 5.503, 10.814], [5.547, 2.535, 4.693], [10.229, 8.851, 1.994], [5.668, 8.673, 0.156], [4.013, 3.592, 1.489], [7.776, 2.727, 3.272], [6.279, 9.89, 2.37], [0.182, 1.734, 10.297], [9.576, 0.693, 1.556], [5.605, 2.623, 10.736], [2.239, 2.433, 4.814], [10.737, 0.461, 3.787], [1.309, 10.82, 5.598]], "Si": [[0.684, 8.345, 2.29], [2.745, 2.285, 6.302], [4.262, 2.271, 0.636], [9.041, 3.764, 3.199], [0.628, 4.951, 10.502], [6.249, 10.066, 4.001], [10.895, 9.654, 9.229], [8.891, 4.826, 0.37], [10.717, 1.379, 2.469], [0.231, 3.164, 7.814], [4.261, 7.355, 9.055], [7.035, 1.986, 4.596], [9.909, 4.976, 6.016], [1.285, 2.221, 0.24], [6.496, 1.899, 9.497], [6.852, 8.8, 1.218], [0.513, 10.262, 4.35], [4.084, 6.717, 4.299]], "Sr": [[5.544, 5.886, 1.105], [7.11, 9.742, 9.159], [2.269, 3.996, 3.142], [7.097, 1.058, 1.399], [3.395, 10.959, 9.231], [3.37, 4.386, 8.9], [3.772, 9.581, 1.922], [8.876, 7.278, 3.662], [8.759, 10.086, 6.229], [7.163, 6.109, 8.504]]}}, "run_times": ["melt and quench on the learned potential PET-MAD-S 1.6 (with VASP's single points, to correct its pressure), 6 runs (99 to 104 atoms): 6,743 to 7,274 s each on 4 vCPUs (AMD EPYC).", "r²SCAN+rVV10 relaxation in VASP, 6 runs (99 to 104 atoms): 337 to 1,379 s each on 16 vCPUs (AMD EPYC, Intel Xeon).", "r²SCAN response to a field in VASP, 4 runs (99 to 104 atoms): 1,061 to 1,781 s each on 16 vCPUs (AMD EPYC).", "r²SCAN+rVV10 force constants in VASP, 4 runs (99 to 104 atoms): 447 to 743 s each on 16 vCPUs (AMD EPYC, Intel Xeon).", "r²SCAN+rVV10 elastic constants in VASP, 6 runs (99 to 104 atoms): 1,083 to 1,846 s each on 16 vCPUs (AMD EPYC, Intel Xeon).", "HSE06 levels in VASP, 4 runs (99 to 104 atoms): 148 to 315 s each on 16 vCPUs (AMD EPYC, Intel Xeon).", "r²SCAN optical spectrum in VASP, 4 runs (99 to 104 atoms): 494 to 805 s each on 16 vCPUs (AMD EPYC, Intel Xeon)."]}